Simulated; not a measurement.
{"formula": "In2HfI4Br2", "space_group": "C2/m", "property": "band gap", "method": {"name": "HSE06, without phonons or spin–orbit coupling, but for the values that name the coupling", "program": "dft", "known_error": "In our tests on 31 oxides and halides of Zn, Cd, Ga, In, Ge, Sn or Sb, HSE06's gap was nearly always narrower than the measured one, by 0.55 eV on average."}, "notes": ["HSE06's band edges were sought on its k-mesh, at points where the ground state's bands lie at or near their edges, and where its own levels pointed to a narrower gap. So a place that symmetry doesn't fix is usually taken from those bands, and is only rough.", "The change that spin–orbit coupling makes to the gap is from HSE06 made self-consistent with it.", "Coordinates of k are in the reciprocal axes of the conventional cell."], "values": {"band_gap_eV": 2.69, "gap_type": "indirect", "valence_top_at": "near k = (0, 0.76, 0)", "conduction_bottom_at": "Γ", "least_direct_gap_eV": 2.91, "least_direct_gap_at": "near k = (0.08, 0, 0.25)", "band_gap_with_spin_orbit_eV": 2.61, "least_direct_gap_with_spin_orbit_eV": 2.76}, "structure": {"cell": {"a": 12.983, "b": 7.965, "c": 7.997, "beta": 127.76}, "sites": [["In", "4i", 0.2435, 0, 0.7495], ["Hf", "2a", 0, 0, 0], ["I", "8j", 0.0438, 0.2509, 0.7959], ["Br", "4i", 0.2441, 0, 0.3166]], "relaxed_in": "r²SCAN+rVV10", "starting_structure": "a calculated one from the Alexandria database"}, "ground_state": {"method": "r²SCAN+rVV10", "program": "dft", "energy_above_hull_meV_per_atom": 16, "band_gap_eV": 2.17, "band_gap_with_spin_orbit_eV": 2.1, "magnetic_order": "none"}, "run_times": {"this_property": ["HSE06 single point with band energies, 2 runs (9 atoms): 14 s (16 k-points, bands at 2 k-points) and 25 s (3×3×3 k-mesh, bands at 9 k-points) on 16 vCPUs (Intel Xeon).", "HSE06+SOC single point with band energies (9 atoms, 16 k-points, bands at 2 k-points): 3.9 min on 16 vCPUs (Intel Xeon).", "Together these used 73 vCPU-minutes."]}}